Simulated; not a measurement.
{"formula": "TbCuW2O8", "space_group": "P-1", "property": "elastic stiffness", "method": {"name": "r²SCAN, from the stresses under strains of about 1% with the atoms relaxed, at 0 K", "program": "our DFT code", "known_error": "In our tests of r²SCAN on semiconductors and insulators without moments, the bulk modulus was typically 6% from the measured one (167 crystals), and the shear modulus 4%, mostly too high (57)."}, "notes": ["The constants are the independent ones, in Voigt's notation, with x along a and y in the plane of a and b.", "The first three moduli are a polycrystal's, as Hill's means of Reuss's and Voigt's bounds, and they give the sound speeds and the Debye temperature. The hydrostatic bulk modulus is a single crystal's, in the limit of zero pressure. The minimum conductivity is Cahill's estimate of what vibrations alone would carry in the same solid fully disordered, at high temperature, and isn't the crystal's.", "An elastically stable crystal can still have unstable vibrations.", "With 4f held in the core, any softening from those electrons' order or their response to a strain is left out. In our tests on 19 such crystals of trivalent lanthanides, eight of them elements, the bulk modulus was typically 4% from the measured one.", "The values leave out spin–orbit coupling.", "The remaining notes are on the crystal's structure and ground state.", "Tb is calculated as trivalent, with its 4f electrons held in the core, so their moment and levels are left out. Its PAW file is pslibrary's, regenerated with an added f projector that was set by agreement with VASP.", "r²SCAN binds monovalent Cu in oxides too weakly against divalent Cu and the metal, by about 0.1 eV for each Cu atom in our test against measurement. So it makes Cu₂O unstable against CuO and Cu, though the real one is stable. Tb's filled 4f level can really lie above the anions' bands, and narrow the gap greatly.", "r²SCAN puts Cu's and Ag's filled d levels too high, so such a compound's gap is typically 0.8 to 1.5 eV too narrow, and can close.", "The ground state's values with spin–orbit coupling are our DFT code's without it, plus the changes that VASP finds in r²SCAN, since our DFT code can't add it with our PAW files that hold 4f electrons in the core."], "values": {"bulk_modulus_GPa": 123, "shear_modulus_GPa": 47.9, "young_modulus_GPa": 127, "poisson_ratio": 0.33, "elastically_stable": true, "elastic_constants_GPa": {"C11": 180, "C12": 108, "C13": 103, "C22": 202, "C23": 76.1, "C33": 166, "C44": 49.8, "C55": 55.1, "C66": 57.6, "C14": -3.0, "C15": 15.9, "C16": -0.3, "C24": 7.7, "C25": 11.0, "C26": -3.3, "C34": -7.1, "C35": 5.4, "C36": 6.6, "C45": 2.2, "C46": 0.6, "C56": -10.5}, "density_g_per_cm3": 8.05, "hydrostatic_bulk_modulus_GPa": 121, "bulk_modulus_bounds_GPa": [121, 125], "shear_modulus_bounds_GPa": [46.0, 49.9], "universal_anisotropy_index": 0.45, "bulk_over_shear_modulus": 2.57, "young_moduli_along_x_y_z_GPa": [91.6, 133, 104], "linear_compressibilities_along_x_y_z_per_TPa": [2.1, 2.52, 3.65], "longitudinal_sound_speed_km_per_s": 4.82, "transverse_sound_speed_km_per_s": 2.44, "mean_sound_speed_km_per_s": 2.74, "debye_temperature_K": 352, "minimum_lattice_thermal_conductivity_W_per_m_K": 1.0}, "structure": {"cell": {"a": 6.981, "b": 7.255, "c": 7.339, "alpha": 114.51, "beta": 115.66, "gamma": 90.69}, "sites": [["Tb", "2i", 0.1757, 0.2849, 0.4507], ["Cu", "2i", 0.2732, 0.6851, 0.0642], ["W", "2i", 0.2526, 0.2962, 0.0196], ["W", "2i", 0.3513, 0.8914, 0.7034], ["O", "2i", 0.0311, 0.3073, 0.0862], ["O", "2i", 0.1345, 0.9833, 0.8007], ["O", "2i", 0.1712, 0.334, 0.7738], ["O", "2i", 0.1799, 0.6325, 0.5562], ["O", "2i", 0.2853, 0.9825, 0.5013], ["O", "2i", 0.3838, 0.1832, 0.2641], ["O", "2i", 0.4515, 0.5446, 0.2442], ["O", "2i", 0.4844, 0.8288, 0.0172]], "relaxed_in": "r²SCAN", "starting_structure": "a measured one from the Crystallography Open Database"}, "ground_state": {"method": "r²SCAN", "program": "our DFT code", "energy_above_hull_meV_per_atom": 22, "magnetic_order_without_4f_moments": "none"}, "run_times": {"this_property": ["Our DFT code, r²SCAN relaxation in a fixed cell for the elastic constants, 13 runs (24 atoms, 72 k-points): from 24 s (7 steps) to 51 s (8 steps) on 16 vCPUs (AMD EPYC), summing to 8.6 min."]}}